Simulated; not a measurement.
{"formula": "Ba3CdTa2O9", "space_group": "P-3m1", "property": "Bader charges", "method": {"name": "r²SCAN, with Bader's analysis of the density", "program": "our DFT code", "known_error": "In our tests on over 100 crystals, our DFT code's and VASP's mean charges of an element differed by 0.01 e in the median, and by about 0.3 e at most, in perchlorates, where our DFT code's match a calculation with all the electrons."}, "notes": ["Sites are numbered by element in the order of the structure's list, and are given only where an element's atoms differ by 0.05 e or more.", "A Bader charge is not an oxidation state: in a salt it's usually smaller, and in an alloy it also counts how the atoms share the space.", "Our own script averages the atoms' charges, and gives any maximum of the density on a bond between two like atoms of a non-metal or metalloid to those atoms.", "The values leave out spin–orbit coupling.", "The remaining notes are on the crystal's structure and ground state.", "In a wide-gap oxide of Ti, V, Nb, Ta, Mo or W, the gap in r²SCAN is typically 0 to 15% below the measured edge of absorption, by our tests.", "With spin–orbit coupling a gap in r²SCAN is usually too narrow, so it needn't be nearer the real one than the gap without."], "values": {"mean_charges_e": {"Ba": 1.6, "Cd": 1.35, "Ta": 2.96, "O": -1.34}, "charges_of_unlike_sites_e": {"O1": -1.39, "O2": -1.32}, "mean_basin_volumes_Å3": {"Ba": 22.4, "Cd": 13.1, "Ta": 9.0, "O": 13.3}}, "structure": {"cell": {"a": 5.885, "c": 7.273}, "sites": [["Ba", "1a", 0, 0, 0], ["Ba", "2d", "1/3", "2/3", 0.3369], ["Cd", "1b", 0, 0, 0.5], ["Ta", "2d", "1/3", "2/3", 0.832], ["O", "3e", 0.5, 0, 0], ["O", "6i", 0.1767, 0.8233, 0.6864]], "relaxed_in": "r²SCAN", "starting_structure": "a calculated one from the Materials Project"}, "ground_state": {"method": "r²SCAN", "program": "our DFT code", "energy_above_hull_meV_per_atom": 0, "magnetic_order": "none"}, "run_times": {"this_property": ["Our DFT code, r²SCAN single point with Bader charges (15 atoms, 240 k-points): 19 s on 4 vCPUs (AMD EPYC)."]}}